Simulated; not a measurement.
{"material": "amorphous Si₄₅Ba₃₀B₁₈La₇ oxide", "family": "silicate glasses and oxynitrides", "design": {"base": "Si", "second": "La", "second_percent": 7, "third": "Ba", "third_percent": 30, "fourth": "B", "fourth_percent": 18, "nitrogen": 0}, "nominal_atomic_percent": {"B": 6.99, "Ba": 11.65, "La": 2.72, "O": 61.17, "Si": 17.48}, "method": "One cell of this glass, which learned potentials quenched from the melt and DFT then relaxed. One cell's values scatter about the glass's. Springs kept the hot anions from pairing. So fast a quench leaves more disorder than a real glass has, and the composition may really crystallise or unmix. VASP then calculated the cells in r²SCAN+rVV10 at one k-point, without spin. A learned potential proposes how the ions follow a strain or a field, and directions in which it slides are pinned. That can leave one cell's modulus a fifth too high. The moduli are Voigt's averages, an upper bound. Neighbours are counted within 1.32 times the cation's usual distance to its three nearest anions, and their means are over the cations. The mean bond length averages each kind of bond's median. The formation energy is from the elements' crystals and molecules, with no correction. The electrons' responses are plain r²SCAN's. The spectrum is of independent electrons on a finer mesh, with the empty bands raised by HSE06's shift. Tauc's line is fitted where α is 30,000 to 200,000 per cm, and no gap is given where it ends well below the cells' lowest transitions. The index is at 633 nm, from ε∞ in a finite field, with that spectrum's dispersion.", "check_against_measurements": {"summary": "Against measurements on dense films and bulk glasses of oxides and oxynitrides, this method's mean error, and its root-mean-square error in a change, were: density 1% low and 5% (45 cases); Young's modulus 18% low and 21% (29 cases); index 1% high and 3% (34 cases); dielectric constant κ 3% low and 37% (76 cases); Tauc gap 13% low and 23% (31 cases, and 1 with no value). Over amorphous materials of all sorts, they were 1% high and 2% for 50 bond lengths, and 1% high and 13% for 53 coordination numbers. No formation energy or thermal conductivity was compared.", "properties": {"density": {"bar": "met", "least_change_taken_as_resolved": "12%"}, "Young's modulus": {"bar": "missed, with an error in a change of 21% (23% among films), against a bar of 11% and 64% for predicting no change", "least_change_taken_as_resolved": "26%"}, "refractive index": {"bar": "missed, with an error in a change of 4.1% among films, against a bar of 3.5% and 19% for predicting no change", "least_change_taken_as_resolved": "7%"}, "dielectric constant κ": {"bar": "missed, with an error in a change of 37% (45% among films), against a bar of 15% and 90% for predicting no change", "least_change_taken_as_resolved": "57%"}, "Tauc gap": {"bar": "missed, with an error in a change of 23%, against a bar of 9% and 39% for predicting no change", "least_change_taken_as_resolved": "26%"}, "mean bond length": {"bar": "missed, with an error in a change of 2.7% among films, against a bar of 2% and 22% for predicting no change", "least_change_taken_as_resolved": "4%"}, "mean coordination number": {"bar": "missed, with an error in a change of 13% (15% among films), against a bar of 10% and 69% for predicting no change", "least_change_taken_as_resolved": "17%"}}}, "atoms_in_the_cell": {"B": 7, "Ba": 12, "La": 3, "O": 63, "Si": 18}, "density_g_per_cm3": 3.771, "youngs_modulus_gpa": 53.524, "mean_coordination": 5.125, "mean_bond_length_angstrom": 2.233, "formation_energy_ev_per_atom": -3.117, "bulk_modulus_gpa": 44.595, "shear_modulus_gpa": 20.587, "failures": [], "structure_from_the_learned_potential": {"cubic_cell_side_angstrom": 11.811, "positions_angstrom": {"B": [[8.536, 3.018, 3.697], [11.413, 5.515, 10.412], [3.683, 8.422, 7.472], [7.671, 1.432, 5.66], [2.374, 2.051, 0.537], [10.667, 3.699, 2.802], [9.467, 6.939, 3.777]], "Ba": [[11.403, 2.478, 11.369], [9.291, 0.473, 2.191], [5.991, 8.275, 9.327], [9.246, 4.491, 6.522], [0.906, 7.261, 1.896], [1.726, 11.703, 3.324], [4.126, 5.363, 6.691], [3.281, 1.832, 8.641], [6.979, 3.311, 0.377], [11.675, 8.099, 6.265], [3.187, 5.179, 10.772], [7.693, 9.344, 5.574]], "La": [[7.651, 7.921, 1.148], [1.296, 8.483, 9.859], [4.707, 11.366, 5.797]], "O": [[9.301, 6.902, 5.026], [7.557, 0.637, 9.289], [5.58, 8.282, 0.114], [1.561, 7.849, 4.236], [2.077, 3.006, 4.199], [2.627, 4.95, 2.446], [6.04, 2.783, 8.92], [8.733, 6.538, 9.103], [7.737, 6.013, 11.647], [8.341, 8.772, 7.918], [7.185, 0.269, 5.22], [4.566, 3.955, 0.953], [0.528, 11.034, 5.872], [8.831, 9.979, 0.845], [8.874, 8.603, 10.529], [9.655, 3.929, 3.75], [2.299, 2.655, 11.166], [9.649, 7.091, 2.537], [11.618, 2.964, 7.478], [0.105, 4.379, 2.998], [10.078, 1.565, 9.083], [2.09, 4.396, 8.224], [3.907, 1.084, 4.211], [2.779, 11.739, 6.976], [1.677, 2.601, 1.654], [10.335, 0.759, 6.571], [3.918, 2.93, 6.16], [7.808, 2.756, 2.64], [3.447, 7.91, 8.723], [11.206, 9.47, 11.477], [7.956, 4.261, 9.726], [3.95, 8.146, 2.195], [1.625, 10.67, 11.193], [2.897, 7.829, 11.661], [11.533, 4.576, 9.41], [0.597, 6.28, 10.873], [7.601, 1.894, 6.983], [6.478, 8.102, 3.222], [5.216, 5.899, 2.573], [6.802, 4.845, 7.295], [3.359, 9.862, 4.565], [10.889, 8.101, 8.827], [9.575, 11.102, 10.242], [5.442, 0.5, 7.751], [11.016, 0.454, 3.997], [2.745, 8.03, 6.492], [0.907, 9.772, 1.784], [4.829, 9.078, 7.117], [1.197, 9.804, 8.054], [4.54, 3.66, 3.694], [10.491, 2.891, 1.787], [8.847, 1.562, 11.419], [0.585, 0.571, 8.21], [8.381, 2.408, 4.931], [11.485, 0.129, 0.738], [9.956, 10.161, 5.32], [4.238, 7.311, 4.585], [5.397, 5.294, 9.462], [3.882, 10.233, 0.635], [2.833, 0.766, 0.771], [11.718, 5.523, 6.942], [10.166, 5.421, 11.058], [3.858, 11.714, 10.183]], "Si": [[2.935, 8.354, 4.868], [4.28, 4.573, 2.379], [8.965, 0.782, 10.042], [1.33, 11.192, 7.299], [11.096, 1.46, 7.806], [6.637, 1.412, 8.203], [5.029, 7.411, 3.167], [0.514, 4.444, 7.937], [3.659, 2.606, 4.63], [10.82, 11.507, 5.374], [8.664, 5.584, 10.415], [9.621, 9.868, 11.268], [1.588, 3.718, 2.836], [9.309, 8.085, 8.976], [0.391, 10.549, 0.501], [3.145, 11.339, 11.506], [4.075, 8.621, 0.628], [6.533, 4.375, 8.79]]}}, "structure_relaxed_by_dft": {"cubic_cell_side_angstrom": 11.717, "positions_angstrom": {"B": [[8.24, 3.054, 3.415], [11.282, 5.474, 10.43], [3.824, 8.357, 7.402], [7.497, 1.445, 5.443], [2.278, 2.138, 0.633], [10.461, 3.711, 2.802], [9.432, 6.854, 3.754]], "Ba": [[11.178, 2.576, 11.344], [9.2, 0.425, 2.166], [6.129, 7.776, 9.304], [9.146, 4.388, 6.366], [0.891, 7.331, 1.86], [1.639, 11.674, 3.318], [4.073, 5.342, 6.698], [3.171, 1.824, 8.589], [6.242, 2.272, 0.095], [11.49, 8.054, 6.197], [3.119, 5.116, 10.822], [7.544, 9.135, 5.629]], "La": [[7.703, 7.875, 1.149], [1.425, 8.315, 9.733], [4.662, 11.293, 5.656]], "O": [[9.181, 6.804, 4.99], [7.512, 0.611, 9.103], [5.645, 8.345, 0.102], [1.522, 7.775, 4.244], [1.961, 3.081, 4.247], [2.547, 5.004, 2.487], [5.936, 2.694, 8.813], [8.768, 6.256, 9.071], [7.573, 6.111, 11.483], [8.53, 8.465, 7.807], [7.045, 0.254, 5.033], [4.403, 3.796, 1.05], [0.449, 10.922, 5.836], [8.994, 9.855, 0.781], [9.051, 8.387, 10.439], [9.308, 4.059, 3.528], [2.17, 2.633, 11.112], [9.702, 7.082, 2.542], [11.548, 2.965, 7.457], [11.68, 4.455, 3.037], [9.992, 1.582, 9.042], [2.051, 4.452, 8.252], [3.81, 1.168, 4.171], [2.748, 11.581, 6.937], [1.54, 2.728, 1.682], [10.208, 0.802, 6.53], [3.792, 2.905, 6.221], [7.577, 2.712, 2.339], [3.596, 7.835, 8.657], [11.367, 9.506, 11.186], [7.78, 4.08, 9.846], [3.987, 8.176, 2.178], [1.9, 10.863, 10.97], [2.967, 7.887, 11.55], [11.365, 4.646, 9.333], [0.575, 6.183, 10.958], [7.444, 1.893, 6.783], [6.492, 8.018, 3.226], [5.154, 5.874, 2.483], [6.78, 4.845, 7.352], [3.317, 9.794, 4.482], [11.007, 7.71, 8.785], [9.505, 10.911, 9.995], [5.334, 0.454, 7.645], [10.902, 0.503, 3.977], [2.803, 8.034, 6.474], [1.112, 9.83, 1.603], [4.998, 8.931, 7.011], [1.124, 9.692, 8.012], [4.438, 3.773, 3.828], [10.447, 2.711, 1.956], [8.712, 1.361, 11.344], [0.569, 0.559, 8.152], [8.124, 2.443, 4.677], [11.479, 0.217, 0.593], [9.761, 10.118, 5.24], [4.205, 7.24, 4.535], [5.267, 5.151, 9.45], [4.004, 10.299, 0.684], [2.843, 0.913, 0.984], [11.62, 5.474, 6.801], [10.053, 5.26, 11.13], [4.33, 0.52, 10.568]], "Si": [[2.913, 8.289, 4.834], [4.2, 4.559, 2.424], [8.898, 0.694, 9.916], [1.281, 11.07, 7.244], [11.001, 1.471, 7.765], [6.549, 1.362, 8.042], [5.024, 7.365, 3.128], [0.48, 4.472, 7.892], [3.538, 2.662, 4.672], [10.656, 11.44, 5.335], [8.555, 5.404, 10.452], [9.732, 9.741, 11.079], [1.459, 3.809, 2.889], [9.425, 7.766, 8.92], [0.605, 10.623, 0.317], [3.341, 11.517, 11.56], [4.143, 8.677, 0.624], [6.454, 4.271, 8.806]]}}, "run_times": ["melt and quench on the learned potential PET-MAD-S 1.6, 6 runs (98 to 103 atoms): 8,142 to 10,499 s each on 4 vCPUs (AMD EPYC).", "r²SCAN+rVV10 relaxation in VASP, 6 runs (98 to 103 atoms): 346 to 5,572 s each on 16 vCPUs (AMD EPYC, Intel Xeon).", "r²SCAN response to a field in VASP, 4 runs (98 to 103 atoms): 1,150 to 2,269 s each on 16 vCPUs (AMD EPYC, Intel Xeon).", "r²SCAN+rVV10 force constants in VASP, 4 runs (98 to 103 atoms): 722 to 956 s each on 16 vCPUs (AMD EPYC, Intel Xeon).", "r²SCAN+rVV10 elastic constants in VASP, 6 runs (98 to 103 atoms): 865 to 1,674 s each on 16 vCPUs (AMD EPYC, Intel Xeon).", "HSE06 levels in VASP, 4 runs (98 to 103 atoms): 173 to 363 s each on 16 vCPUs (AMD EPYC, Intel Xeon).", "r²SCAN optical spectrum in VASP, 4 runs (98 to 103 atoms): 595 to 787 s each on 16 vCPUs (AMD EPYC, Intel Xeon)."]}